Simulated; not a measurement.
{"formula": "LaAs2", "space_group": "P2_1/c", "property": "self-trapping of a carrier as a small polaron", "of": {"carrier": "hole"}, "method": {"name": "r²SCAN+rVV10 supercell at one k-point, searched from several distortions in PBEsol, with the carrier's self-interaction avoided by taking its energy from an orbital of the distorted, neutral cell and its forces from a run with a twentieth of it", "program": "VASP 6.6.1, with our DFT code for the permittivities", "known_error": "In 34 cases in oxides and halides, of which only three were free holes, it agreed with measurement on whether a carrier traps itself."}, "notes": ["A starting distortion around a single atom was calculated for As and La."], "caution": "The crystal's structure or ground state is in some doubt; see the notes after the results.", "structure": {"cell": {"a": 4.24, "b": 6.935, "c": 10.683, "beta": 106.6}, "sites": [["La", "4e", 0.0877, 0.1847, 0.361], ["As", "4e", 0.284, 0.6228, 0.4506], ["As", "4e", 0.4649, 0.15, 0.6704]], "relaxed_in": "r²SCAN+rVV10", "starting_structure": "a calculated one from the Materials Project"}, "values": {"trapping_energy_eV": 0.0}, "ground_state": {"method": "r²SCAN+rVV10", "program": "our DFT code", "energy_above_hull_meV_per_atom": 0, "magnetic_order": "none"}, "notes_on_the_results": {"notes": ["The supercell has 48 atoms, and its images lie 11.0 Å apart. In that cell, at one mean-value k-point, away from Γ, VASP relaxed seven starting distortions with PBEsol, in which none bound the hole, and then the likeliest of them with r²SCAN+rVV10. In r²SCAN+rVV10, at that k-point, the undistorted cell's highest filled orbital is 65% on As and 35% on La, counting only what lies within spheres about the atoms.", "No self-trapped hole was found. From the likeliest starting structure it spread too far to count as localised in both functionals, even when the forces that it exerts on the atoms were artificially increased. So the trapping energy is given as 0. A large polaron, wider than the cell, isn't ruled out.", "The remaining notes are on the crystal's structure and ground state.", "In r²SCAN+rVV10, a gap as narrow as this crystal's is often half the real one, or less."]}, "run_times": {"this_property": ["Our DFT code, r²SCAN single point, 2 runs (12 atoms): 11 s (36 k-points) and 24 s (126 k-points) on 4 vCPUs (AMD EPYC).", "Our DFT code, r²SCAN single point with band energies, 2 runs (12 atoms, 72 k-points): 12 s (bands at 47 k-points) and 20 s (bands at 157 k-points) on 16 vCPUs (AMD EPYC).", "Our DFT code, r²SCAN single point with band energies (12 atoms, 72 k-points, bands at 10 k-points): 15 s on 4 vCPUs (AMD EPYC).", "Our DFT code, r²SCAN DFPT Γ-point phonons, permittivity and Born charges with their ground state (12 atoms, 72 k-points, further k-points of its own for the field's response): 2.4 min on 16 vCPUs (Intel Xeon)."]}}